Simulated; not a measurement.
{"formula": "Sn2O(SO4)", "space_group": "P-42_1c", "property": "point defect", "of": {"defect": "Cl on O's site", "site": ["O", "8e", 0.1521, 0.321, 0.438]}, "method": {"name": "HSE06 supercell at one k-point, with the atoms held where r²SCAN left them after a search in PBEsol, and corrected for its size", "program": "VASP 6.6.1, with our DFT code for the band gap and the permittivities, and pydefect 0.10.1 for the correction"}, "notes": ["The remaining notes are on the crystal's structure and ground state.", "The gap in r²SCAN is typically 20 to 30% too narrow, by our tests."], "caution": "Some of these results are doubtful; see the notes after them.", "structure": {"cell": {"a": 10.979, "c": 8.974}, "sites": [["Sn", "8e", 0.005, 0.1618, 0.1337], ["Sn", "8e", 0.0154, 0.2896, 0.757], ["S", "8e", 0.2072, 0.7925, 0.5078], ["O", "8e", 0.0169, 0.1266, 0.8881], ["O", "8e", 0.102, 0.8322, 0.5989], ["O", "8e", 0.1521, 0.321, 0.438], ["O", "8e", 0.1583, 0.7151, 0.0055], ["O", "8e", 0.1653, 0.1871, 0.65]], "relaxed_in": "r²SCAN", "starting_structure": "a calculated one from the Materials Project"}, "values": {"host_band_gap_eV": 4.59, "stable_charges": [1, -1], "transition_levels": [{"charges": "+1/-1", "above_valence_band_eV": 1.79, "below_conduction_band_eV": 2.81}]}, "ground_state": {"method": "r²SCAN", "program": "our DFT code", "energy_above_hull_meV_per_atom": 164, "magnetic_order": "none"}, "notes_on_the_results": {"notes": ["Charges from +1 to −1 were calculated, in a supercell of 128 atoms whose images lie 14.2 Å apart. There, at one mean-value k-point, away from Γ, VASP relaxed 14 defect structures with PBEsol, and then, with r²SCAN, the best at each charge that the defect held. A relaxation stops, often at its first step in the second functional, once it is predicted to gain under 4 meV more in the first or 8 meV in the second, and that gain is counted. One that runs out of steps may have up to 50 meV left. The size correction (after Kumagai and Oba) uses a static permittivity of 15.7 to 17.3 by axis. Of three sites it is on the one that is lowest at a charge of +1, by 0.14 and 0.42 eV in PBEsol. Its other charges were started only there, and on another site its levels may differ. Of the five sites that O has, only three were calculated.", "VASP then ran HSE06 on three of the defect's structures and on the perfect cell, with the atoms held. Those are the states that were stable in r²SCAN or might become so, and the hybrid hasn't tested any other charge. The valence-band top is the perfect cell's highest level, moved by r²SCAN's step from its k-point to the true top, and the gap of 4.6 eV is HSE06's by our DFT code. These values leave out spin–orbit coupling, which narrows the ground state's gap by 0.02 eV.", "As the Fermi level rises through the gap, the defect's charge goes from +1 to −1. (+1/−1) lies 1.79 eV above the valence-band top and 2.81 eV below the conduction-band bottom. It takes more than one electron at once (negative U), and there the charge 0 lies 0.51 eV higher.", "Counting from the valence-band top, the study from r²SCAN's energies, in the same gap, has (+1/−1) at 1.77 eV.", "At a charge of +1, it has 1 Sn at 2.34 Å, where O had 1 S at 1.47 Å (of which 1 S is now 3.42 Å away), and lies 2.5 Å off the site, and 2 O atoms have moved 1.3 Å towards the defect's site. At a charge of −1, it has 2 Sn at 2.82 to 2.90 Å, 4 O at 3.17 to 3.40 Å and 1 S at 3.31 Å, where O had 1 S at 1.47 Å, 1 O at 2.41 Å and 1 Sn at 2.50 Å, and lies 2.0 Å off the site.", "At a charge of +1 and −1 it has moved so far that it is really an interstitial beside a vacancy. Only the nearest neighbours are listed, so longer bonds may be left out.", "HSE06 often makes so wide a gap too narrow, by a few tenths of an eV or, in the widest, by over 2 eV, so levels may lie further from one edge or both than is given, and one just inside the true gap may be missed.", "The remaining notes are on the crystal's structure and ground state.", "Learned potentials relaxed some other structures of this formula and put them higher, and DFT didn't calculate them, so one may still be lower."], "on_the_method": {"known_error": "Twenty donors' levels were 0.13 eV from measured ones on average, but the eight deeper than 0.1 eV were 0.3 off and the worst 1.2."}}, "run_times": {"this_property": ["Our DFT code, r²SCAN single point, 2 runs (64 atoms): 30 s (3×3×3 k-mesh) and 2.2 min (54 k-points) on 4 vCPUs (Intel Xeon).", "Our DFT code, HSE06 single point (64 atoms, 4 k-points): 5.3 min on 32 vCPUs (Intel Xeon).", "Our DFT code, r²SCAN single point with band energies (64 atoms, 16 k-points, bands at 4 k-points): 25 s on 16 vCPUs (Intel Xeon).", "Our DFT code, r²SCAN DFPT Γ-point phonons, permittivity and Born charges with their ground state (64 atoms, 3×3×3 k-mesh, further k-points of its own for the field's response): 9.2 min on 16 vCPUs (AMD EPYC).", "pydefect, finite-size charge corrections, 15 runs: 2 to 4 s each on 4 vCPUs, summing to 35 s.", "Its runs, timed or not, include those on the perfect crystal, and the semilocal search for the defect's structures."]}}